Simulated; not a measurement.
{"title": "Diffusion of Nb through Pd₂Si, by Pd vacancies", "series": ["Guests in Pd₂Si, on the Pd site", "Nb in silicides, on a metal's site"], "method": "Plane-wave PAW DFT in our DFT code, in a neutral periodic cell of the ideal crystal, of fixed size, at 0 K, with no zero-point energy or spin–orbit coupling. The learned potential PET-OMat-S 1.0 proposed starting structures, and gives none of the values. r²SCAN relaxed them with quicker settings: a 2×2×2 k-mesh, a smearing of 0.2 eV, coarser grids, larger cores for a host's late metals, and plane waves that fade out around 390 eV. r²SCAN's energies are single points at those structures, on a 6×6×5 mesh (interpolated from a coarser one) with that cutoff at 390 eV and a search for lower electronic and magnetic states, and are extrapolated from a smearing of 0.1 eV to none. PBEsol, RPBE and optB86b-vdW gave single points on the coarse mesh, with spin only where r²SCAN has moments and with those structures stretched to each one's own lattice, and take r²SCAN's correction for the mesh.", "search": "The potential found 24 forms and tried 94 paths between them. r²SCAN then made 26 relaxations, screened the saddles that could matter by single points, and made 21 climbing-image elastic bands, from bent starts. No saddle's vibrations were calculated. The search allows one vacancy, within 5.1 Å of the guest, and at most one host atom on a wrong site, so it leaves out clusters of vacancies. This is diffusion through the perfect lattice, while in a real film grain boundaries are often much faster.", "definitions": "The migration barrier is the highest saddle of the lowest path found on which the guest can travel without end, over the defect's lowest form. The pair has to travel as a whole, so the vacancy must also get round the guest, or leave it and come back. A binding energy is positive where the two attract. The activation energies are the highest saddle over the lone guest on its site, with and without the cost of making the vacancy, and hold at low temperature while few guests are paired. But where a vacancy costs less than the binding energy, most guests on these sites are paired in equilibrium, so the one with equilibrium vacancies counts from the pair, and equals the migration barrier. Clusters aren't allowed for. A guest that prefers another sort of site has to pay that difference too. A removed host atom goes to a reservoir at either of two limits. Each is where the host meets that pure element (face-centred cubic Pd; diamond-cubic Si) or, if that comes first, where the other element's vacancies cost nothing. Each method has its own limits, which are named as in r²SCAN. These are outer bounds, which ignore antisites, the host's other compounds and any that the guest would form. A relaxation volume is by how much the defect would swell the crystal at a fixed shape (which the bulk modulus also assumes), and directions are on the conventional cell's three axes.", "known_errors": "Against measurements, the main method's activation energies with equilibrium vacancies, taken at a pure element's chemical potential or midway between the two and not at these records' narrower limits, were 51% off on average (2.25 eV, and at worst 101% too high, for Mo in MoSi₂) for 10 cases in TiC, ZrC, NbC, NiAl, MoSi₂, TiSi₂, CoSi₂ and TiN, and 9 were too high. That misses our mark for the values. The other functionals erred alike. The cell's size and the search's limits explain a part. The rest, which wasn't tested, is probably that real samples are off stoichiometry, and diffuse by clusters of defects or along boundaries. So diffusion in a real film may be many decades faster. The barrier wasn't checked apart from the other terms. In tests, a final mesh 1.6 times as dense moved 9 barriers by 0.01 eV on average (0.4% of their size, and 0.03 eV at most), and 21 vacancies' formation energies by 0.03 eV on average (1.4% of their size, and 0.13 eV at most). Cells of twice the size moved 14 barriers by 0.09 eV on average (3.0% of their size, and 0.39 eV at most), and 12 vacancies' formation energies by 0.07 eV on average (2.3% of their size, and 0.29 eV at most). VASP in our DFT code's place moved 7 barriers by 0.01 eV on average (0.3% of their size, and 0.02 eV at most), and 4 vacancies' formation energies by 0.01 eV on average (0.3% of their size, and 0.02 eV at most). The search can miss a lower path or form. Of 53 routes that a test searched again, twice as hard and with other potentials, 4 ended with a saddle or a resting form over 0.1 eV lower, and 2 with one that much higher, by up to 23% of the barrier. Binding energies are less sure in proportion. The denser mesh moved 7 of them by 0.03 eV on average (9% of their size, and 0.06 eV at most), and the larger cells moved 10 by 0.04 eV (10%, and 0.14 eV at most).", "host": {"name": "Pd₂Si", "structure": "Fe₂P type", "space_group": "P-62m (189)", "r²SCAN lattice constants, Å": [6.468, 6.468, 3.505], "r²SCAN bulk modulus, GPa": 194, "supercell": "108 sites, at least 11.2 Å from their images", "formation energy, eV per atom": {"r²SCAN": -0.69, "PBEsol": -0.76, "RPBE": -0.66, "optB86b-vdW": -0.67}, "r²SCAN mean Bader charges, e": {"Pd": -0.39, "Si": 0.78}, "r²SCAN chemical potentials, in eV from the pure elements'": {"Pd-rich": {"Pd": 0.0, "Si": -2.08}, "Si-rich": {"Pd": -1.04, "Si": 0.0}}}, "values": {"migration barrier, eV": {"r²SCAN": 1.81, "PBEsol": 1.91, "RPBE": 1.65, "optB86b-vdW": 1.87}, "vacancy's formation energy, eV": {"against pure Pd": {"r²SCAN": 1.58, "PBEsol": 1.71, "RPBE": 1.44, "optB86b-vdW": 1.64}, "Pd-rich": {"r²SCAN": 1.58, "PBEsol": 1.71, "RPBE": 1.44, "optB86b-vdW": 1.64}, "Si-rich": {"r²SCAN": 0.54, "PBEsol": 0.57, "RPBE": 0.45}}, "activation energy with equilibrium vacancies, eV": {"Pd-rich": {"r²SCAN": 3.26, "PBEsol": 3.47, "RPBE": 3.0, "optB86b-vdW": 3.32}, "Si-rich": {"r²SCAN": 2.22, "PBEsol": 2.32, "RPBE": 2.01, "optB86b-vdW": 2.31}}, "binding energy of the lowest pair, eV": {"r²SCAN": 0.12, "PBEsol": 0.16, "RPBE": 0.09, "optB86b-vdW": 0.19}, "activation energy at a fixed concentration of vacancies, eV": {"r²SCAN": 1.68, "PBEsol": 1.75, "RPBE": 1.56, "optB86b-vdW": 1.69}, "the path's highest hop that moves the guest": {"in which": "the guest moves 3.43 Å", "its top over the lowest pair, eV": {"r²SCAN": 1.81, "PBEsol": 1.91, "RPBE": 1.65, "optB86b-vdW": 1.87}}, "directions": "That barrier is for travel within the (0 0 1) plane or any equivalent. No way in all three dimensions was established. A vacancy that goes further than 5.1 Å from the guest wasn't tried, and might open more directions at that barrier."}, "rates": {"about": "Each is log₁₀ of a rate in s⁻¹, as ν exp(−E/kT) with that functional's energy. ν is 2.7 THz, the frequency in a sine-shaped well of the limiting hop's r²SCAN height, length and mass. That leaves out the entropy and the number of equivalent hops, which can add two or more decades, and an error of 0.1 eV is 0.75 decades at 400 °C.", "one pair's passages over the highest saddle": {"100 °C": {"r²SCAN": -12.0, "PBEsol": -13.4, "RPBE": -9.9, "optB86b-vdW": -12.9}, "400 °C": {"r²SCAN": -1.1, "PBEsol": -1.9, "RPBE": 0.1, "optB86b-vdW": -1.6}, "800 °C": {"r²SCAN": 3.9, "PBEsol": 3.4, "RPBE": 4.7, "optB86b-vdW": 3.6}}}, "the lowest form, in r²SCAN": {"form": "The guest is on a site of Pd, 0.24 Å from its centre. Empty site: Pd (2.6 Å from the guest).", "guest's nearest atoms' distances, Å": {"Si": [2.62, 2.62, 2.75, 2.76, 2.81], "Pd": [2.78, 2.97, 2.98, 3.02, 3.02, 3.04, 3.04, 3.23, 3.36, 3.39]}, "guest's Bader charge, e": 1.23, "guest's Bader volume, Å³": 14.3, "guest's moment, μB": 0.0, "relaxation volume, Å³": -2.7, "atoms around the guest (x y z from it, Å)": "Si 0.47 -1.88 1.76; Si 0.47 1.88 1.76; Si 0.48 -1.89 -1.95; Si 0.48 1.90 -1.94; Pd 2.01 0.00 -1.92; Si -2.81 0.00 -0.08; Pd -1.96 1.49 1.65; Pd -1.98 -1.49 1.65; Pd -1.92 1.47 -1.80; Pd -1.93 -1.47 -1.80; Pd 2.24 2.05 0.00; Pd 2.25 -2.05 0.01; Pd -0.14 0.00 3.22; Pd -0.70 -3.29 -0.08; Pd -0.72 3.32 -0.07"}, "the highest saddle, in r²SCAN": {"on a hop in which": "the guest moves 3.43 Å", "guest's nearest atoms' distances, Å": {"Si": [2.57, 2.57, 2.92], "Pd": [2.8, 2.8, 2.81, 2.83, 2.84]}, "guest's Bader charge, e": 1.19, "guest's Bader volume, Å³": 16.5, "guest's moment, μB": 0.0, "relaxation volume, Å³": 5.7, "atoms around the guest (x y z from it, Å)": "Si 0.36 0.59 2.47; Si 0.36 0.59 -2.47; Pd -2.02 0.27 -1.91; Pd -2.02 0.27 1.92; Pd 2.61 1.06 0.01; Pd 1.87 -1.22 -1.74; Pd 1.87 -1.22 1.75; Si -2.72 -1.06 0.00; Pd 1.12 2.73 -1.69; Pd 1.12 2.73 1.70"}, "path": {"about": "Energies here are r²SCAN's with the quicker settings, over form A, which is the lowest with the final ones. These hops can be repeated without end, and each round advances the guest by 3.23 Å along [1 1 0] on average.", "forms": {"A": {"energy, eV": 0.0, "form": "The guest is on a site of Pd, 0.24 Å from its centre. Empty site: Pd (2.6 Å from the guest)."}, "B": {"energy, eV": 0.07, "form": "The guest is on a site of Pd, 0.18 Å from its centre. Empty site: Pd (4.8 Å from the guest)."}, "C": {"energy, eV": 0.13, "form": "The guest is on a site of Pd, 0.17 Å from its centre. Empty site: Pd (4.7 Å from the guest)."}, "D": {"energy, eV": 0.23, "form": "The guest is on a site of Pd, 0.15 Å from its centre. Empty site: Pd (3.3 Å from the guest)."}, "E": {"energy, eV": 0.16, "form": "The guest is on a site of Pd, 0.2 Å from its centre. Empty site: Pd (3.5 Å from the guest)."}, "F": {"energy, eV": 0.19, "form": "The guest is on a site of Pd, 0.14 Å from its centre. Empty site: Pd (2.9 Å from the guest)."}, "G": {"energy, eV": 0.05, "form": "The guest is on a site of Pd, 0.18 Å from its centre. Empty site: Pd (3.5 Å from the guest)."}}, "hops": [{"from": "A", "to": "B", "in which": "an atom of Pd moves 2.58 Å", "top, eV": 1.2}, {"from": "B", "to": "C", "in which": "an atom of Pd moves 2.64 Å", "top, eV": 0.95}, {"from": "C", "to": "D", "in which": "an atom of Pd moves 2.68 Å", "top, eV": 1.09}, {"from": "D", "to": "E", "in which": "the guest moves 3.43 Å", "top, eV": 1.81}, {"from": "E", "to": "F", "in which": "an atom of Pd moves 2.55 Å", "top, eV": 0.96}, {"from": "F", "to": "G", "in which": "an atom of Pd moves 2.62 Å", "top, eV": 1.49}, {"from": "G", "to": "A", "in which": "an atom of Pd moves 2.49 Å", "top, eV": 0.92}]}, "run_times": ["r²SCAN relaxation of the perfect supercell, in our DFT code (108 atoms): 83 s on 16 vCPUs (AMD EPYC).", "r²SCAN single points at the full cutoff, on the fine mesh with a search for lower electronic states, and on the coarse mesh, in our DFT code, 6 runs (107 to 108 atoms): 28 to 54 s each on one H100.", "single points in PBEsol, RPBE, optB86b-vdW, in our DFT code, 4 runs (107 to 108 atoms): 11 to 20 s each on one H100.", "relaxations of a reference crystal or molecule in each functional, in our DFT code, 8 runs (1 to 9 atoms): 5 to 43 s each on 8 vCPUs (AMD EPYC, Intel Xeon).", "a search for forms and paths with the learned potential PET-OMat-S 1.0, which only proposes structures (107 atoms): 979 s on 8 vCPUs (AMD EPYC).", "a stretch of the search for the lowest path, which is many r²SCAN relaxations and elastic bands, in our DFT code (107 atoms): 526 s on one H100.", "a search for single sites' forms with the learned potential PET-OMat-S 1.0, which only proposes structures, 2 runs (107 to 108 atoms): 124 to 696 s each on 4 vCPUs (AMD EPYC, Intel Xeon).", "r²SCAN relaxations of one site, in our DFT code, 2 runs (107 to 108 atoms): 579 to 994 s each on 8 vCPUs (AMD EPYC 9755, Intel Xeon)."]}